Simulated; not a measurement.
{"formula": "Ba3Sr2Ca3", "space_group": "Pmmn", "property": "magnetic ground state among collinear orders", "method": {"name": "r²SCAN", "program": "dft", "known_error": "On metals with no moment on V to Ni or in an f shell in our tests, it told rightly whether a magnet has a net moment or is an antiferromagnet in 4 of 7, gave moments to 7 of 18 that have no magnetic order, and made weak magnets' moments several times too large. Its competing phases and elements may have used any of our builds. Put on one zero, their energies agreed within 0.13 meV per atom in nine of ten, but about one magnetic run in fifty ended in another state."}, "notes": ["The moments are spins alone, and a site's is that within a sphere whose radius is about 0.4 of its atom's shortest bond.", "A label such as Ca2 counts that element's sites, in the structure's order.", "The polarisation is averaged over about 0.1 eV."], "caution": "Some of these results are doubtful; see the notes after them.", "values": {"magnetic_order": "ferrimagnetic", "kind_of_order_is_decided_in_this_method": false, "net_moment_μB_per_formula_unit": 0.05, "magnetisation_T": 0.001, "site_moments_μB": {"Sr": -0.04, "Ca2": -0.05, "Ca1": -0.07}, "spin_polarisation_at_fermi_level_percent": 38}, "structure": {"origin_choice": 2, "cell": {"a": 6.85, "b": 17.131, "c": 7.41}, "sites": [["Ba", "2a", 0.25, 0.25, 0.1592], ["Ba", "4e", 0.25, 0.6198, 0.6695], ["Sr", "4e", 0.25, 0.1236, 0.6737], ["Ca", "2b", 0.25, 0.75, 0.1755], ["Ca", "4e", 0.25, 0.5053, 0.1588]], "relaxed_in": "r²SCAN", "starting_structure": "a calculated one from the Alexandria database"}, "ground_state": {"method": "r²SCAN", "program": "dft", "energy_above_hull_meV_per_atom": 0}, "notes_on_the_results": {"notes": ["The crystal's relaxation moved far from the starting structure.", "The crystal's relaxation began in space group P-1 with 16 atoms in the primitive cell, and ended within 0.03 Å of the higher symmetry of space group Pmmn.", "The magnetic order is undecided, since a rougher run with opposed spins, which are slight within the atomic spheres, ended near or below parallel spins and wasn't followed up. The values are for the lowest of the other states. The sites' moments are largely cancelled by an opposed spin that is spread over the other atoms and between them. DFT often gives a metal weak moments that the real one lacks, so this one's may not be real.", "This is the lowest state, but for one that is told of below, found from 15 collinear starts. One rougher run, whose opposed spins are slight within the atomic spheres, ended 28 meV per Sr or Ca atom below parallel spins, and isn't counted among the other states.", "The minority spin has a gap of 0.08 eV, with the Fermi level within 0.05 eV of its lower edge."]}}